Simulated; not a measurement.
{"stack_from_the_bottom_up": "NiSi(010) | about 10 Å of melt-quenched TiN | NiSi(010)", "subject": "The electrical resistance and the adhesion of a thin melt-quenched film between two conductors, as at the floor of a via in a chip's wiring.", "series": ["Conductors on both sides of about 10 Å of melt-quenched TiN (what changes is the conductor)", "Films of melt-quenched TiN between two crystals of NiSi(010) (what changes is the film's thickness)", "Liners between two crystals of NiSi(010) (what changes is the liner, which is one sheet, a film of about 1 nm, or a few such films)"], "method": {"structure": "Plane-wave PAW r²SCAN in our DFT code, at 0 K, with a smooth cutoff centred on 510 eV and no spin–orbit coupling. The slab has 246 atoms and 85 Å², with vacuum beyond it and a dipole correction. Its crystals share one plane lattice, at which each bulk was relaxed along the normal. Each lead's outer planes keep that bulk's spacing, and the upper ones move as one block. The rest was relaxed with 10 k-points in the plane and 0.2 eV of Gaussian smearing, without spin.", "search": "The film's atoms were placed at random and heated to 4750 K between frozen leads, at a chosen density, on the learned potential PET-MAD-XS. It was cooled at once or within up to 7 ps (with every mass set to 40 u), and then briefly warmed to 700 K with the leads and its thickness free. Of 45 such quenches, PET-MAD picked the lowest that kept both leads whole and were nowhere much ordered, or else the least ordered. r²SCAN relaxed 3, which can order one further, and its lowest is given. So they're small samples of a very fast quench, chosen against order, and neither the film's lowest form nor a deposited film.", "resistance": "Landauer transmission at zero bias between two semi-infinite perfect crystals, from plane-wave PAW DFT in our DFT code, in r²SCAN, PBEsol and LAK (the meta-GGA of Lebeda, Aschebrock and Kümmel), all on one structure. The junction's potential comes from a slab of 390 atoms, with about 15 Å or more of each crystal, k-points that span 38 Å or more, a Gaussian smearing of 0.1 eV and no search for lower electronic states. Each crystal's potential comes from a bulk run of its own. The plane waves fade out smoothly around 510 eV in r²SCAN, 480 eV in PBEsol and 570 eV in LAK. The conductance per area, G, is averaged over the electrons' energies at 300 K, with the atoms at rest, and is summed over 58 inequivalent k-points in r²SCAN, on a fixed mesh of 14×8. With G₁ and G₂ the perfect crystals' ballistic conductances, the specific resistance is 1/G − (1/G₁ + 1/G₂)/2, a formula that takes the arriving electrons' directions to be randomised. 1 fΩ m² is 10⁻¹⁵ Ω m².", "adhesion": "The stack is parted at the weakest rigid cut that was found, which may run through the film, along one of its faces or just inside a lead. The rigid work of separation leaves each half's atoms as they were. The potentials ranked 87 partings, and r²SCAN their best 2. The relaxed work is the same cut's, and is lowered by any energy that the quenched film frees by rearranging, so that cut or another may relax to much less. The whole film is also parted rigidly from each lead, which strips off any of its light atoms that have bonded to that lead, and can leave one with no neighbour. Each half keeps the stack's plane lattice, and for the relaxed work was shaken and relaxed by r²SCAN, with no search for reconstructions. The energies are single points with 20 k-points and 0.15 eV of smearing, extrapolated to none, each with a search for lower electronic states, which tries other magnetic orders in r²SCAN only. PBEsol and RPBE use r²SCAN's structures, scaled evenly to their own mean volume of the two leads."}, "checks_and_errors": {"resistance": "This method missed its lab check. On sharp joins of 27 pairs of elemental metals, the main method differed from the resistances measured in cold, mostly sputtered multilayers by a factor of 1.8 on average, with 16 too high, and several off by over threefold. A magnet counted by a quarter of the sum of its two spins' resistances. Without the 4 pairs that mix most in those samples the mean factor was 1.6. Where two pairs' measurements differ by over 75%, it ordered them rightly 83% of the time. Through a layer of h-BN it was many orders of magnitude under the one measurement, whose transferred sheet may not have been in clean contact. We found no usable measurement for a conducting liner, a residue or a compound's join. As a second code, SIESTA with TBtrans repeated 88 of our smaller junctions in PBEsol, on the same structures and by the same formula. Of those, 53 had a liner or residue, and 81 were drawn at random. It gave no result on 2 more. It hadn't finished 2 more. Our DFT code's whole resistance differed from SIESTA's by a median 1.9%, and by at most 17%.", "adhesion": "Works of adhesion missed our lab check, on 12 similar pairs, nearly all with Cu. Clean cells at 0 K differed from the measurements, most of which were made hot, by 99% of their size on average (10 too high).", "our_tests_of_these_stacks": "In 12 stacks without a quenched film, longer leads with refined k-points moved the resistance by under 4%, but by 9% through graphene, and in eight denser k-points moved the work by under 1%. The other samples show how much the arrangement matters. No wider repeat or slower quench was tried.", "limits": "Each sample is one small periodic patch, whose atoms are at rest. Semilocal functionals can make an oxide or a nitride conduct too well."}, "layers_in_r²SCAN": {"lower NiSi": {"crystal": "MnP type", "axes_of_its_indices_A": [5.1, 3.3, 5.6], "surface_cells": 3, "principal_strains_in_the_plane_percent": [0.0, 0.0], "strain_along_the_normal_percent": 0.0}, "TiN": {"atoms": {"Ti": 39, "N": 39}, "atoms_per_nm2": 91.3, "range_of_their_heights_A": 9.1}, "upper NiSi": {"crystal": "MnP type", "axes_of_its_indices_A": [5.1, 3.3, 5.6], "surface_cells": 3, "principal_strains_in_the_plane_percent": [0.0, 0.0], "strain_along_the_normal_percent": 0.0, "least_angle_between_its_closest_rows_and_those_of_the_crystal_below_deg": 0}}, "resistance": {"by_method": {"r²SCAN": {"specific_resistance_fOhm_m2": 6.14, "conductance_per_fOhm_m2": 0.1266, "perfect_crystal's_ballistic_conductance_per_fOhm_m2": 0.567, "percent_of_channels_reflected": 77.7, "change_in_the_resistance_on_every_other_k_point_percent": 0.0}, "PBEsol": {"specific_resistance_fOhm_m2": 5.74, "conductance_per_fOhm_m2": 0.1338, "perfect_crystal's_ballistic_conductance_per_fOhm_m2": 0.576, "percent_of_channels_reflected": 76.8, "change_in_the_resistance_on_every_other_k_point_percent": -0.1}, "LAK": {"specific_resistance_fOhm_m2": 6.32, "conductance_per_fOhm_m2": 0.1235, "perfect_crystal's_ballistic_conductance_per_fOhm_m2": 0.563, "percent_of_channels_reflected": 78.0, "change_in_the_resistance_on_every_other_k_point_percent": -0.1}}, "range_across_methods_as_percent_of_their_mean": 9.6, "what_it_adds_to_a_via_of_10_by_10_nm_in_r²SCAN_ohm": 61.4}, "adhesion": {"the weakest cut": {"rigid_work_of_separation_J_m2": {"r²SCAN": 3.15, "PBEsol": 3.32, "RPBE": 2.48}, "relaxed_work_of_separation_J_m2": {"r²SCAN": 2.42, "PBEsol": 2.62, "RPBE": 1.78}, "where": "The cut parts the whole film cleanly from the upper lead.", "work_functions_of_the_relaxed_faces_in_r²SCAN_eV": {"lower half": 3.7, "upper half": 4.84}}, "lower NiSi | TiN": {"rigid_work_of_parting_the_whole_film_from_that_lead_J_m2": {"r²SCAN": 3.52, "PBEsol": 3.71, "RPBE": 2.93}}, "TiN | upper NiSi": {"rigid_work_of_parting_the_whole_film_from_that_lead_J_m2": {"r²SCAN": 3.15, "PBEsol": 3.32, "RPBE": 2.48}}}, "other_samples": [{"r²SCAN_energy_over_the_given_form_J_m2": 0.362, "r²SCAN_specific_resistance_fOhm_m2": 6.46, "r²SCAN_rigid_work_of_separation_J_m2": 3.0, "r²SCAN_relaxed_work_of_separation_J_m2": 2.27, "notes": ["The film is disordered, apart from any layering.", "The cut parts the whole film cleanly from the lower lead.", "As the halves relaxed, 1 of the film's 78 atoms moved by over 0.5 Å, and the furthest went 0.6 Å."]}, {"r²SCAN_energy_over_the_given_form_J_m2": 0.5, "r²SCAN_specific_resistance_fOhm_m2": 6.03, "r²SCAN_rigid_work_of_separation_J_m2": 3.23, "r²SCAN_relaxed_work_of_separation_J_m2": 2.53, "notes": ["The film is disordered, apart from any layering.", "The cut leaves the film whole, and tears 1 Si from the lower lead.", "As the halves relaxed, 1 of the film's 78 atoms moved by over 0.5 Å, and the furthest went 0.9 Å."]}], "with_copper_for_comparison": {"Cu(111) | about 10 Å of melt-quenched TiN | Cu(111)": {"specific_resistance_fOhm_m2": {"r²SCAN": 4.5, "PBEsol": 4.15, "LAK": 4.62}, "rigid_work_of_separation_J_m2": {"r²SCAN": 2.14, "PBEsol": 2.34, "RPBE": 1.53}, "notes": ["The cut parts the whole film cleanly from the lower lead."]}}, "bonds_and_charges_in_r²SCAN": {"TiN": {"its_atoms": {"N": {"atoms": 39, "mean_bader_charge_e": -1.74}, "Ti": {"atoms": 39, "mean_bader_charge_e": 1.75}}, "their_neighbours": {"N-N": {"shortest_A": 2.52}, "N-Si": {"shortest_A": 1.74, "within_2.18_A": {"for_each_atom": 0.2, "mean_A": 1.79}}, "N-Ti": {"shortest_A": 1.87, "within_2.59_A": {"for_each_atom": 4.6, "mean_A": 2.08}}, "N-Ni": {"shortest_A": 1.95, "within_2.41_A": {"for_each_atom": 0.1, "mean_A": 2.0}}, "Ti-N": {"shortest_A": 1.87, "within_2.59_A": {"for_each_atom": 4.6, "mean_A": 2.08}}, "Ti-Si": {"shortest_A": 2.44, "within_3.07_A": {"for_each_atom": 0.5, "mean_A": 2.77}}, "Ti-Ti": {"shortest_A": 2.53, "within_3.48_A": {"for_each_atom": 7.6, "mean_A": 3.02}}, "Ti-Ni": {"shortest_A": 2.49, "within_3.3_A": {"for_each_atom": 0.7, "mean_A": 2.78}}}, "the_leads'_atoms_that_it_touches_beyond_that_range": {"Si": {"atoms": 12, "mean_bader_charge_e": 0.67}, "Ni": {"atoms": 12, "mean_bader_charge_e": -0.76}}}, "the leads' deeper relaxed planes": {"lower NiSi": {"Si": {"atoms": 18, "mean_bader_charge_e": 0.56}, "Ni": {"atoms": 18, "mean_bader_charge_e": -0.54}}, "upper NiSi": {"Ni": {"atoms": 18, "mean_bader_charge_e": -0.55}, "Si": {"atoms": 18, "mean_bader_charge_e": 0.57}}}, "net_bader_charge_e_per_nm2": {"lower NiSi": -1.5, "TiN": 0.4, "upper NiSi": 1.1}}, "notes": ["The film is disordered, apart from any layering: in its most ordered slice of 16 heavy atoms, the strongest Bragg peak off the normal has 0.79 of a lattice's amplitude, against 0.71 for random places.", "Of its 39 N atoms, the lower lead bonds to 3 and the upper to 6.", "As the halves relaxed, 1 of the film's 78 atoms moved by over 0.5 Å, and the furthest went 0.5 Å.", "r²SCAN found moments of up to 0.8 μB in the lower half and 1.0 μB in the rigid lower half, counting the slab's far faces.", "PBEsol found moments of up to 0.5 μB in the lower half and 0.5 μB in the rigid lower half, counting the slab's far faces.", "RPBE found moments of up to 0.7 μB in the lower half and 0.7 μB in the rigid lower half, counting the slab's far faces."], "structure": {"about": "The relaxed slab. Its first 36 atoms and its next 36 are perfect crystal, which the lower and the upper lead continue.", "cell_A": [[7.5598, 0.0, 0.0], [-2.807, 11.2978, 0.0], [0.0, 0.0, 46.0]], "atoms_A": [["Si", 5.684, 3.922, 9.844], ["Si", 2.228, 7.688, 9.844], ["Si", 1.579, 0.156, 9.844], ["Si", 6.043, 0.783, 9.844], ["Si", 2.587, 4.549, 9.844], ["Si", -0.868, 8.315, 9.844], ["Ni", 2.607, 2.285, 9.844], ["Ni", -0.849, 6.051, 9.844], ["Ni", 3.255, 9.817, 9.844], ["Ni", 1.026, 11.24, 9.844], ["Ni", 0.377, 3.708, 9.844], ["Ni", 4.482, 7.474, 9.844], ["Si", 4.124, 1.502, 8.172], ["Si", 0.668, 5.268, 8.172], ["Si", 4.772, 9.034, 8.172], ["Si", 1.676, 9.662, 8.172], ["Si", 1.027, 2.13, 8.172], ["Si", 5.132, 5.896, 8.172], ["Ni", 6.333, 2.343, 8.172], ["Ni", 2.878, 6.109, 8.172], ["Ni", -0.578, 9.875, 8.172], ["Ni", 0.0, 0.0, 8.172], ["Ni", 4.104, 3.766, 8.172], ["Ni", 0.649, 7.532, 8.172], ["Si", 5.684, 3.922, 6.5], ["Si", 2.228, 7.688, 6.5], ["Si", 1.579, 0.156, 6.5], ["Si", 6.043, 0.783, 6.5], ["Si", 2.587, 4.549, 6.5], ["Si", -0.868, 8.315, 6.5], ["Ni", 2.607, 2.285, 6.5], ["Ni", -0.849, 6.051, 6.5], ["Ni", 3.255, 9.817, 6.5], ["Ni", 1.026, 11.24, 6.5], ["Ni", 0.377, 3.708, 6.5], ["Ni", 4.482, 7.474, 6.5], ["Ni", 5.453, 5.775, 35.072], ["Ni", 1.997, 9.541, 35.072], ["Ni", 1.348, 2.009, 35.072], ["Ni", 4.226, 8.118, 35.072], ["Ni", 3.578, 0.586, 35.072], ["Ni", 0.122, 4.352, 35.072], ["Si", 2.376, 4.138, 35.072], ["Si", -1.08, 7.904, 35.072], ["Si", 5.831, 0.373, 35.072], ["Si", 2.016, 7.277, 35.072], ["Si", -1.439, 11.043, 35.072], ["Si", 5.472, 3.511, 35.072], ["Ni", 1.726, 5.717, 36.744], ["Ni", -1.73, 9.483, 36.744], ["Ni", 5.181, 1.951, 36.744], ["Ni", 0.499, 8.06, 36.744], ["Ni", 7.411, 0.528, 36.744], ["Ni", 3.955, 4.294, 36.744], ["Si", 3.936, 6.558, 36.744], ["Si", 0.48, 10.324, 36.744], ["Si", -0.169, 2.792, 36.744], ["Si", 3.576, 9.696, 36.744], ["Si", 2.928, 2.164, 36.744], ["Si", -0.528, 5.93, 36.744], ["Ni", 5.453, 5.775, 38.416], ["Ni", 1.997, 9.541, 38.416], ["Ni", 1.348, 2.009, 38.416], ["Ni", 4.226, 8.118, 38.416], ["Ni", 3.578, 0.586, 38.416], ["Ni", 0.122, 4.352, 38.416], ["Si", 2.376, 4.138, 38.416], ["Si", -1.08, 7.904, 38.416], ["Si", 5.831, 0.373, 38.416], ["Si", 2.016, 7.277, 38.416], ["Si", -1.439, 11.043, 38.416], ["Si", 5.472, 3.511, 38.416], ["Si", 5.835, 3.907, 16.464], ["Si", 2.261, 7.69, 16.556], ["Si", 1.758, 0.16, 16.468], ["Si", 5.962, 0.634, 16.476], ["Si", 2.419, 4.529, 16.631], ["Si", -0.901, 8.292, 16.59], ["Ni", 2.649, 2.336, 16.193], ["Ni", -0.85, 6.046, 16.551], ["Ni", 3.237, 9.746, 16.242], ["Ni", 1.08, 11.236, 16.121], ["Ni", 0.417, 3.683, 16.329], ["Ni", 4.506, 7.462, 16.408], ["Si", 4.223, 1.614, 14.74], ["Si", 0.637, 5.33, 14.846], ["Si", 4.813, 9.014, 14.83], ["Si", 1.623, 9.538, 14.753], ["Si", 0.979, 2.075, 14.779], ["Si", 5.16, 5.892, 14.872], ["Ni", 6.348, 2.352, 14.825], ["Ni", 2.854, 6.096, 14.948], ["Ni", -0.614, 9.837, 14.865], ["Ni", 0.019, -0.001, 14.895], ["Ni", 4.114, 3.853, 14.885], ["Ni", 0.6, 7.541, 14.876], ["Si", 5.67, 3.947, 13.189], ["Si", 2.215, 7.624, 13.188], ["Si", 1.575, 0.143, 13.185], ["Si", 6.084, 0.762, 13.17], ["Si", 2.592, 4.589, 13.214], ["Si", -0.871, 8.305, 13.164], ["Ni", 2.602, 2.31, 13.196], ["Ni", -0.851, 6.057, 13.138], ["Ni", 3.264, 9.785, 13.192], ["Ni", 1.036, 11.236, 13.219], ["Ni", 0.376, 3.732, 13.188], ["Ni", 4.481, 7.453, 13.176], ["Si", 4.117, 1.5, 11.534], ["Si", 0.676, 5.267, 11.508], ["Si", 4.766, 9.031, 11.516], ["Si", 1.677, 9.662, 11.527], ["Si", 1.027, 2.142, 11.522], ["Si", 5.121, 5.89, 11.498], ["Ni", 6.331, 2.346, 11.506], ["Ni", 2.874, 6.112, 11.497], ["Ni", -0.578, 9.878, 11.514], ["Ni", 0.003, -0.001, 11.498], ["Ni", 4.097, 3.771, 11.52], ["Ni", 0.644, 7.531, 11.493], ["Ni", 5.494, 5.844, 28.736], ["Ni", 2.017, 9.652, 28.548], ["Ni", 1.324, 2.002, 28.618], ["Ni", 4.153, 8.108, 28.403], ["Ni", 3.469, 0.479, 28.284], ["Ni", 0.098, 4.361, 28.66], ["Si", 2.288, 4.138, 28.452], ["Si", -1.13, 7.96, 28.574], ["Si", 5.795, 0.425, 28.224], ["Si", 2.023, 7.368, 28.724], ["Si", -1.572, 11.025, 28.228], ["Si", 5.497, 3.635, 28.356], ["Ni", 1.756, 5.67, 30.169], ["Ni", -1.736, 9.523, 30.055], ["Ni", 5.193, 1.901, 29.93], ["Ni", 0.486, 8.141, 30.24], ["Ni", 7.376, 0.466, 29.95], ["Ni", 3.967, 4.271, 30.06], ["Si", 3.898, 6.582, 30.111], ["Si", 0.429, 10.397, 30.028], ["Si", -0.251, 2.715, 30.098], ["Si", 3.604, 9.657, 30.075], ["Si", 3.014, 2.128, 30.006], ["Si", -0.44, 6.009, 30.164], ["Ni", 5.446, 5.774, 31.729], ["Ni", 1.999, 9.583, 31.731], ["Ni", 1.368, 1.994, 31.648], ["Ni", 4.21, 8.147, 31.816], ["Ni", 3.583, 0.592, 31.762], ["Ni", 0.123, 4.319, 31.714], ["Si", 2.408, 4.088, 31.744], ["Si", -1.135, 7.918, 31.797], ["Si", 5.841, 0.404, 31.693], ["Si", 2.047, 7.299, 31.786], ["Si", -1.441, 11.043, 31.724], ["Si", 5.449, 3.473, 31.709], ["Ni", 1.731, 5.703, 33.401], ["Ni", -1.739, 9.495, 33.43], ["Ni", 5.189, 1.947, 33.415], ["Ni", 0.496, 8.062, 33.395], ["Ni", 7.418, 0.531, 33.391], ["Ni", 3.962, 4.276, 33.418], ["Si", 3.941, 6.534, 33.425], ["Si", 0.474, 10.326, 33.409], ["Si", -0.153, 2.782, 33.385], ["Si", 3.562, 9.738, 33.41], ["Si", 2.918, 2.151, 33.39], ["Si", -0.531, 5.908, 33.393], ["N", 6.186, 1.376, 20.985], ["N", 6.382, 0.808, 26.508], ["N", 3.51, 5.44, 24.287], ["Ti", 3.63, 4.079, 22.783], ["N", 1.182, 11.261, 19.586], ["Ti", 1.258, 8.465, 21.023], ["Ti", 5.25, 6.279, 23.699], ["Ti", -0.143, 3.109, 23.69], ["Ti", 0.69, 6.751, 24.009], ["Ti", 2.429, 1.528, 23.53], ["N", 2.538, 4.967, 18.361], ["N", 1.313, 6.18, 25.8], ["N", -0.368, 8.081, 27.0], ["Ti", 0.391, 4.878, 18.791], ["Ti", 0.069, 10.343, 25.953], ["Ti", 3.196, 11.274, 19.485], ["N", 4.613, 7.49, 19.524], ["Ti", 0.637, 1.704, 21.057], ["N", 6.113, 3.075, 25.029], ["Ti", 1.139, 5.557, 21.532], ["Ti", -1.016, 7.073, 18.973], ["Ti", 6.014, 3.566, 20.752], ["N", 4.432, 0.824, 23.116], ["N", 4.903, 10.459, 19.986], ["N", 2.974, 5.219, 21.165], ["Ti", 4.679, 9.109, 18.374], ["N", 2.629, 2.524, 21.856], ["N", 1.081, 2.409, 25.215], ["N", 5.484, 6.06, 25.824], ["N", 3.702, 0.704, 26.357], ["N", 3.014, 4.276, 26.856], ["Ti", 2.621, 2.283, 26.479], ["Ti", 3.41, 6.285, 26.185], ["N", 4.625, 7.633, 22.355], ["Ti", 1.871, 4.387, 25.022], ["Ti", -0.409, 2.593, 26.626], ["Ti", 1.252, 9.617, 18.135], ["N", -1.923, 10.333, 26.618], ["Ti", 6.301, 0.157, 22.7], ["Ti", 4.537, 4.488, 18.442], ["Ti", 0.945, 10.277, 23.166], ["N", 4.345, 2.902, 19.544], ["Ti", 4.711, 6.102, 20.992], ["Ti", 3.359, 10.113, 26.028], ["N", 5.966, 5.203, 19.592], ["N", 1.606, 9.428, 24.86], ["N", 6.236, 1.253, 18.075], ["Ti", 0.577, 1.754, 17.903], ["N", 4.346, 9.854, 24.251], ["N", 2.567, 9.727, 22.031], ["N", 5.483, 4.656, 22.336], ["Ti", 0.429, 0.33, 24.976], ["N", 0.425, 1.213, 22.967], ["Ti", -1.625, 9.226, 23.157], ["N", -0.753, 9.065, 18.282], ["Ti", 4.04, 8.886, 20.92], ["N", 0.761, 6.699, 19.864], ["Ti", 1.559, 8.079, 26.354], ["N", -0.676, 10.841, 24.162], ["N", 0.455, 3.686, 20.499], ["N", 3.624, 8.208, 26.436], ["Ti", 3.067, 8.45, 23.548], ["N", 1.832, 1.531, 19.379], ["N", -0.298, 9.529, 21.589], ["Ti", -0.711, 10.542, 19.91], ["Ti", 3.641, 1.417, 18.314], ["Ti", 2.642, 6.941, 19.023], ["N", 0.634, 4.879, 23.428], ["Ti", 4.702, 4.177, 25.67], ["Ti", 4.962, 1.445, 24.994], ["Ti", -0.421, 6.022, 26.815], ["N", 3.49, 2.892, 24.6], ["N", 2.631, 9.034, 19.393], ["Ti", 5.492, 8.259, 25.883], ["N", 1.627, 7.293, 22.487], ["Ti", 2.468, 3.478, 20.075], ["N", -0.942, 7.793, 24.175], ["Ti", 4.168, 1.419, 21.104]]}, "run_times": ["r²SCAN relaxation of a bulk crystal, in our DFT code (8 atoms): 35 s on 8 vCPUs (AMD EPYC).", "r²SCAN relaxation of the bulk crystals on their common plane lattice, in our DFT code (8 atoms): 36 s on 16 vCPUs (AMD EPYC).", "melting and quenching of the film with the learned potentials PET-MAD-XS and PET-MAD (246 atoms): 1,781 s on 16 vCPUs (Intel Xeon).", "r²SCAN relaxation of the stack, in our DFT code, 3 runs (246 atoms): 41 to 77 s each on one H200.", "r²SCAN single point, in our DFT code, 19 runs (83 to 246 atoms): 35 to 449 s each on one H200.", "search for the weakest rigid cut with the learned potentials PET-MAD-XS and PET-MAD, 3 runs (246 atoms): 196 to 307 s each on 16 vCPUs (AMD EPYC, Intel Xeon).", "r²SCAN relaxation of one of the parted halves, in our DFT code, 8 runs (83 to 163 atoms): 12 to 48 s each on one H200.", "PBEsol relaxation of a bulk crystal, in our DFT code (8 atoms): 32 s on 16 vCPUs (AMD EPYC).", "PBEsol single point, in our DFT code, 7 runs (84 to 246 atoms): 21 to 72 s each on one H200.", "RPBE relaxation of a bulk crystal, in our DFT code (8 atoms): 27 s on 16 vCPUs (AMD EPYC).", "RPBE single point, in our DFT code, 7 runs (84 to 246 atoms): 20 to 101 s each on one H200.", "r²SCAN transmission in our DFT code, 3 runs (390 atoms): 167 to 182 s each on one H200.", "PBEsol transmission in our DFT code (390 atoms): 163 s on one H200.", "LAK transmission in our DFT code (390 atoms): 164 s on one H200."]}